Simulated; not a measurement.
{"formula": "Pu3GeC", "space_group": "P6_3/mmc", "property": "magnetic ground state among collinear orders", "method": {"name": "r²SCAN", "program": "dft", "known_error": "On compounds of Ce, Yb and the actinides in our tests, it told rightly whether a magnet has a net moment or is an antiferromagnet in 29 of 41, and gave moments to 30 of 43 that have no magnetic order."}, "notes": ["The moments are spins alone, and a site's is that within a sphere whose radius is about 0.4 of its atom's shortest bond.", "The values with spin–orbit coupling rest on a further run, with no atom moved and the spins started along c. All the others leave it out. A small change in an actinide's spin doesn't show that the coupling matters little.", "The polarisation is averaged over about 0.1 eV.", "A partly filled 5f shell has several states in r²SCAN, and a calculation can end in one that is up to 0.1 eV per atom above the lowest, with another gap and another ranking of the magnetic orders. In our tests, r²SCAN's volumes for metals with moments on plutonium ran from 6% too small to 10% too large.", "The moments on plutonium are the spins alone, without the orbital moment, which opposes the spin and is usually as large or larger. The real moments on plutonium, and their order, may be quite different, and in many such metals they vanish. With five 5f electrons plutonium's real moment is about 1 μB at most, and with six it is zero, so a larger spin here doesn't mean a larger real moment.", "The fillings of the 5f orbitals in these states weren't compared, so some of the difference between them may not be a coupling of the spins.", "r²SCAN can give a metal moments that are too large, or that the real one lacks, and can choose the wrong order."], "caution": "Some of these results are doubtful; see the notes after them.", "values": {"magnetic_order": "ferromagnetic", "kind_of_order_is_decided_in_this_method": true, "net_moment_μB_per_formula_unit": 16.0, "magnetisation_T": 1.76, "site_moments_μB": {"Pu": 4.46, "Ge": -0.33, "C": -0.35}, "spin_polarisation_at_fermi_level_percent": 100, "whole_band_gap_of_the_insulating_spin_eV": 0.58, "with_spin_orbit": {"sizes_of_spin_moments_μB": {"Pu": 4.26, "Ge": 0.3, "C": 0.32}, "net_spin_moment_μB_per_formula_unit": 15.53}, "without_it_on_the_same_k_points": {"sizes_of_spin_moments_μB": {"Pu": 4.46, "Ge": 0.33, "C": 0.35}, "net_spin_moment_μB_per_formula_unit": 16.0}, "list_of_orders": [{"order": "parallel spins", "energy_meV_per_magnetic_atom": 0}, {"order": "spins opposed in none of the Pu–Pu pairs at 3.15 Å, none at 3.31 Å and half at 3.51 Å", "energy_meV_per_magnetic_atom": 109}, {"order": "spins opposed in 2/3 of the Pu–Pu pairs at 3.15 Å, none at 3.31 Å and none at 3.51 Å", "energy_meV_per_magnetic_atom": 144}, {"order": "spins opposed in none of the Pu–Pu pairs at 3.15 Å, 2/3 at 3.31 Å and 1/3 at 3.51 Å", "energy_meV_per_magnetic_atom": 163}]}, "structure": {"cell": {"a": 6.457, "c": 5.886}, "sites": [["Pu", "6h", 0.8292, 0.6584, 0.25], ["Ge", "2c", "1/3", "2/3", 0.25], ["C", "2a", 0, 0, 0]], "relaxed_in": "r²SCAN", "starting_structure": "a guess, made by putting other elements into another crystal's structure, and relaxing or resizing it with learned potentials"}, "ground_state": {"method": "r²SCAN", "program": "dft", "energy_above_hull_meV_per_atom": 0}, "notes_on_the_results": {"notes": ["By their coarse meshes of k-points, the list's energies can be several meV off.", "This is the lowest state found from nine collinear starts. The list's distances and energies, per Pu, are from rougher runs with fewer k-points, on the structure relaxed from parallel spins. With the two compared states relaxed and with the full k-points, the best other state lies 107 meV per Pu higher. The list leaves out further states, from +184 up.", "It is a half-metal, with its gap in the minority spin. DFT can miss strong correlation in the 5f bands of plutonium, so the real states at the Fermi level may be quite different.", "Spin–orbit coupling takes the ground state's density of states at the Fermi level from 0.93 to 1.14 per eV per atom. So large a change may come from a sharp peak, and is then unreliable."]}}